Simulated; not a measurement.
{"formula": "Ce2Te4O11", "space_group": "C2/c", "property": "Bader charges", "method": {"name": "r²SCAN+U (U = 1 eV on Ce), with Bader's analysis of the density", "program": "our DFT code", "known_error": "In our tests on over 100 crystals, our DFT code's and VASP's mean charges of an element differed by 0.01 e in the median, and by about 0.3 e at most, in perchlorates, where our DFT code's match a calculation with all the electrons."}, "notes": ["A Bader charge is not an oxidation state: in a salt it's usually smaller, and in an alloy it also counts how the atoms share the space.", "Our own script averages the atoms' charges, and gives any maximum of the density on a bond between two like atoms of a non-metal or metalloid to those atoms.", "The values leave out spin–orbit coupling.", "The remaining notes are on the crystal's structure and ground state.", "In our tests on UO₂, CeO₂ and CeF₃, the gap in r²SCAN+U was about 1 to 3 eV too narrow (against the measured gaps in Chen and Kaltsoyannis, J. Phys. Chem. C 126, 11426, 2022; Lukens et al., Chemical Science, 2023; and Itoh et al., Journal of Luminescence, 2009).", "r²SCAN+U can choose the wrong magnetic order, or give one to a crystal that really has none."], "caution": "The crystal's structure or ground state is in some doubt; see the notes after the results.", "structure": {"cell": {"a": 12.784, "b": 5.29, "c": 16.475, "beta": 105.34}, "sites": [["Ce", "8f", 0.1182, 0.2467, 0.0376], ["Te", "8f", 0.1186, 0.2267, 0.7014], ["Te", "8f", 0.1315, 0.2194, 0.3724], ["O", "4e", 0, 0.6522, 0.25], ["O", "8f", 0.0262, 0.0932, 0.6018], ["O", "8f", 0.0751, 0.3773, 0.4536], ["O", "8f", 0.1437, 0.4494, 0.1705], ["O", "8f", 0.2058, 0.042, 0.9414], ["O", "8f", 0.2517, 0.4268, 0.3722]], "relaxed_in": "r²SCAN+U (U = 1 eV on Ce)", "starting_structure": "a measured one from the Crystallography Open Database"}, "values": {"mean_charges_e": {"Ce": 2.26, "Te": 2.34, "O": -1.26}, "mean_basin_volumes_Å3": {"Ce": 17.0, "Te": 18.4, "O": 14.6}}, "ground_state": {"method": "r²SCAN+U", "program": "our DFT code", "energy_above_hull_meV_per_atom": 0, "magnetic_order": "ferromagnetic", "kind_of_order_is_decided_in_this_method": false}, "notes_on_the_results": {"notes": ["The remaining notes are on the crystal's structure and ground state.", "The magnetic order is undecided, since the lowest states are too close to rank with confidence."]}, "run_times": {"this_property": ["Our DFT code, r²SCAN+U single point with Bader charges (34 atoms, 120 k-points, spin-polarised): 2.9 min on 16 vCPUs (AMD EPYC)."]}}